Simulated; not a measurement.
{"property": "adsorption energy", "adsorbate": "V(NMe2)4", "adsorbate_name": "tetrakis(dimethylamido)vanadium", "adsorbate_formula": "C8H24N4V", "surface": "α-cristobalite SiO₂(101) with 4.9 single silanols per nm²", "series": ["Adsorption of compounds of V on α-cristobalite SiO₂(101) with 4.9 single silanols per nm², changing the ligands", "Adsorption of the compounds M(NMe2)4 on α-cristobalite SiO₂(101) with 4.9 single silanols per nm², changing the central atom M", "Adsorption of V(NMe2)4 on the metals, nitrides and oxides that meet in selective deposition, changing the surface"], "definition": "The energy of the slab with one adsorbate, less those of the relaxed clean slab and the free adsorbate, so that a negative one means binding. It has no zero-point, thermal or spin–orbit term.", "method": "Plane-wave PAW DFT, with a dipole correction and Gaussian smearing of 0.01 eV, extrapolated to none. r²SCAN+rVV10 relaxed the slabs at a cutoff of 570 eV with the Γ point. rev-vdW-DF2, RPBE-D3, HSE06-D3 and ωB97M-V are self-consistent single points on those structures, at 510 eV (570 for ωB97M-V). D3 is the dftd3 library's, with zero damping for RPBE and Becke–Johnson damping for HSE06. The free adsorbate is in a box, at Γ, relaxed from a conformer that the learned potential OrbMol chose. The DFT code's cutoffs are the middle of a smooth edge, and its single points have its search for lower electronic states. Its runs with the adsorbate are spin-polarised, with the total moment held.", "slab": "The slab was cut from the bulk crystal, with two sheets of tetrahedra. Its lowest layers are held at the bulk's places, and their cut bonds are capped with H. Its top was annealed with the learned potential PET-MAD-S 1.6, and r²SCAN+rVV10 then chose among several forms. Its cell has 64 O, 32 Si and 16 H, and one adsorbate on one side, which is 0.61 per nm².", "search": "The learned potential PET-MAD with D3 and another learned potential proposed poses from 240 starts and 48 further moves. DFT took a few steps in 13 trials, and went on to relax 6. The search was for the whole molecule, and didn't look for its reactions, whose products may lie much lower. Starts were put in contact, so a barrier may lie between the gas and a structure here.", "known_errors": "Against 14 measured energies of small molecules on hydroxylated silica, r²SCAN+rVV10 failed our check. It missed them by 0.51 eV on average (95% of their mean), mostly binding too strongly, and changes between like cases by 0.30 eV (326%). The other methods' errors in the energies were 83% in rev-vdW-DF2, 78% in RPBE-D3, 101% in HSE06-D3 and 93% in ωB97M-V. All but one of those cases set a powder against the best site of a small patch of glass, which has deep hollows and strained Si. They leave out additions across a Si–O bond, by a rule made after the first results. On quartz, the one crystal, r²SCAN+rVV10's error was 5%. None of those adsorbates had V. In 76 adsorptions of molecules on silicon and, less often, its oxide and nitride, mostly weak ones, the mean differences from our values corrected to CCSD(T) were 8% (0.05 eV) for r²SCAN+rVV10, 10% for rev-vdW-DF2, 12% for ωB97M-V, 15% for RPBE-D3 and 17% for HSE06-D3. In 70 random cases, two searches that were at least as thorough as this one differed by over 0.05 eV in five (by up to 1.2 eV, or about 50%), and in a sixth only one of them found a minimum with the molecule whole. So a lower structure is missed in a few per cent or more. In 25 cases, 1.3 to 2 times the area moved the energy by 0.02 eV on average (1%), and 0.19 at most. In 27 cases on nine crystalline faces, a slab half as thick again moved it by 0.01 eV on average (1%) and 0.08 at most, but on rutile TiO₂(110) the thickness moved it by up to 0.3 eV (12%).", "adsorption_energy_eV": {"r²SCAN+rVV10": -0.98, "rev-vdW-DF2": -0.87, "RPBE-D3": -0.96, "HSE06-D3": -0.99, "ωB97M-V": -0.93}, "agreement": "The 5 functionals agree on the sign. They span 0.12 eV, or 12% of r²SCAN+rVV10's value.", "lower_product_from_another_start": {"about": "So in r²SCAN+rVV10 the whole adsorbate is at best metastable. The barrier to this wasn't calculated and may be high, and other products may lie lower.", "binding": "It has become C8H26N4V (with H2 from the slab, bonded to the surface's O). Within the slab 2 O–H bonds opened.", "energy_from_the_same_zero_eV": {"r²SCAN+rVV10": -2.08, "rev-vdW-DF2": -1.93, "RPBE-D3": -1.94, "HSE06-D3": -2.03, "ωB97M-V": -2.11}}, "log10_of_the_desorption_rate_per_s": {"about": "Only an estimate, which takes the binding energy for the barrier. Its prefactor of 1e16 per second is assumed, and could be off by two or three powers of ten. Each 0.1 eV of error in the energy is about another, and r²SCAN+rVV10 mostly binds too strongly, so the true rate is probably higher, and may lie outside the range. A reaction may come first.", "150 °C": {"r²SCAN+rVV10": 4, "range_over_the_functionals": [4, 6]}, "300 °C": {"r²SCAN+rVV10": 7, "range_over_the_functionals": [7, 8]}}, "in_r²SCAN+rVV10": {"geometry": {"about": "A bond here is a distance within 0.4 Å of the sum of two covalent radii, or 0.3 Å with H.", "binding": "No atom of it is within bonding distance of the surface. It accepts 1 hydrogen bond.", "hydrogen_bonds_ang": [{"surface O–H···N": 1.59}], "height_of_its_lowest_C_over_the_outermost_O_ang": 1.34, "its_most_changed_bonds_free_and_adsorbed_ang": {"V–N": [[1.868, 1.922], [1.868, 1.851], [1.868, 1.859], [1.868, 1.859]], "C–N": [[1.447, 1.464], [1.447, 1.464], [1.447, 1.451], [1.447, 1.449]]}, "largest_move_in_the_slab_but_for_H_ang": {"O": 0.33}, "shortest_distance_to_its_periodic_images_ang": 6.46}, "parts_of_the_energy_eV": {"straining_the_slab": 0.22, "straining_the_adsorbate": 0.1, "between_its_periodic_images_without_the_slab": -0.01, "joining_the_two_in_those_shapes": -1.29}, "rVV10's_term_within_the_whole_eV": -0.44, "bader_charges_e": {"net_on_the_adsorbate's_atoms": 0.11, "at_its_closest_bonds_before_and_after": {"surface H (which had bonds to 1 O)": [0.62, 0.61], "adsorbate N (which had bonds to 2 C and 1 V)": [-1.17, -1.18]}}, "dipole_of_the_free_adsorbate_debye": 0.0, "shift_of_the_vacuum_level_on_adsorption_eV": -0.66, "moments_muB": {"free_adsorbate": 1.0, "clean_slab": 0.0, "slab_with_the_adsorbate": 1.0, "of_which_on_the_adsorbate_by_hirshfeld": 1.05}, "structure": {"about": "In Å, from the slab's nearest atom, with z along the outward normal.", "cell_ang": [[12.857, 0.0, 0.0], [-2.052, 12.692, 0.0], [0.0, 0.0, 29.0]], "adsorbate": ["V -0.42 0.11 2.83", "C -2.81 1.46 3.82", "N -2.05 0.99 2.68", "C -2.45 1.66 1.46", "H -3.88 1.23 3.69", "H -2.72 2.55 3.95", "H -2.47 0.98 4.74", "H -1.84 1.32 0.61", "H -2.34 2.75 1.54", "H -3.50 1.45 1.21", "C 1.25 1.95 4.32", "N 1.00 1.29 3.06", "C 1.67 1.96 1.96", "H 0.70 1.46 5.13", "H 0.95 3.01 4.30", "H 2.32 1.92 4.57", "H 2.76 1.95 2.10", "H 1.48 1.45 1.01", "H 1.36 3.01 1.86", "C -1.25 -1.82 0.85", "N -0.14 -0.96 1.26", "C 1.13 -1.69 1.22", "H -1.11 -2.17 -0.19", "H -1.33 -2.71 1.48", "H -2.19 -1.27 0.89", "H 1.10 -2.59 1.84", "H 1.94 -1.05 1.57", "H 1.37 -2.00 0.19", "C 0.69 -1.47 5.02", "N -0.48 -1.03 4.28", "C -1.67 -1.76 4.65", "H 1.57 -0.91 4.70", "H 0.88 -2.54 4.87", "H 0.55 -1.31 6.10", "H -2.52 -1.44 4.04", "H -1.93 -1.61 5.71", "H -1.54 -2.84 4.50"], "nearest_atoms_of_the_slab": ["H 0.00 0.00 0.00", "H -2.50 3.62 -0.54", "H 0.11 2.87 -0.43", "O 0.12 0.53 -0.88", "O 0.83 -1.62 -2.33", "O -0.29 -4.00 -1.85", "H 3.51 -0.24 -0.42", "O -3.41 3.65 -0.87", "O 3.80 0.68 -0.44", "O 3.94 -2.70 -0.83", "O -1.51 -0.67 -2.68", "O -0.20 3.78 -0.52", "Si 0.00 -0.22 -2.30", "O -2.84 1.53 -2.39", "Si 0.75 -3.17 -2.78", "O -4.00 -0.81 -1.83", "Si -1.56 -5.00 -1.93", "O 2.23 -3.77 -2.55", "O -2.87 -4.13 -2.29", "O 2.55 2.21 -2.25", "H 4.85 -2.63 -0.49", "O -1.90 -5.72 -0.51", "Si 3.77 -3.39 -2.29", "Si 3.90 1.38 -1.89", "Si -3.64 2.93 -2.32", "Si -2.98 -0.03 -2.81"]}}, "orbital_levels_from_the_vacuum_eV": {"about": "A thin slab's edges differ from a thick crystal's, and may be those of either face. An empty level within 1.2 eV of the vacuum is left out.", "r²SCAN+rVV10": {"clean_slab_over_the_whole_zone": {"highest_filled": -8.31, "lowest_empty": -1.59}, "free_adsorbate": {"highest_filled": -4.02, "lowest_empty": -1.53}, "with_the_adsorbate_on_the_mesh": {"highest_filled": -4.23, "lowest_empty": -1.86, "shares_of_those_on_the_adsorbate": [1.0, 0.97]}}, "HSE06": {"clean_slab_over_the_whole_zone": {"highest_filled": -9.17, "lowest_empty": -1.4}, "free_adsorbate": {"highest_filled": -5.36}, "with_the_adsorbate_on_the_mesh": {"highest_filled": -5.43, "lowest_empty": -1.45, "shares_of_those_on_the_adsorbate": [1.0, 0.97]}}}, "runs_below": "They are those on the slab with its adsorbate, and any that ran out of memory. The references' had like inputs, and are left out with their warnings. The first steps were stopped after six on purpose, which the DFT code can call a failure.", "run_times": ["relaxations with a learned potential, and not DFT (149 atoms): 23 s on one shared H100.", "search for poses with the learned potential PET-MAD-S 1.6.0 and D3 (149 atoms): 1,889 s on 16 vCPUs (Intel Xeon).", "r²SCAN+rVV10 first steps from several poses in the DFT code, 4 runs (149 atoms): 597 to 1,235 s each on 8 vCPUs (AMD EPYC).", "r²SCAN+rVV10 relaxation, 6 runs (149 atoms): 371 to 1,307 s each on 8 vCPUs (AMD EPYC, Intel Xeon).", "r²SCAN+rVV10 single point, 3 runs (149 atoms): 367 to 544 s each on 8 vCPUs (Intel Xeon).", "rev-vdW-DF2 and RPBE single points, 2 runs (149 atoms): 228 to 291 s each on 8 vCPUs (AMD EPYC).", "HSE06 single point, 2 runs (149 atoms): 26 to 37 s each on one H200.", "ωB97M-V single point, 2 runs (149 atoms): 66 to 69 s each on one H200."]}